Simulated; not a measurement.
{"formula": "Tl2YNpCl8", "space_group": "P2/m", "property": "Mössbauer parameters", "of": {"nucleus": "237Np"}, "method": {"name": "r²SCAN", "program": "dft", "known_error": "In our tests its isomer shifts missed 6 measured ones by 6 mm/s on average, of a range of 92."}, "notes": ["The parameters are for atoms at rest. They are calculated with harder PAW data than usual. Velocities are for the γ ray of 59.54 keV. They are calculated without the U, on the structure and in the magnetic order that r²SCAN+U gave. The coupling is eQVzz, for the ground level's tabulated quadrupole moment Q of +3886 mb (Stone, IAEA, INDC(NDS)-0833, 2021).", "The isomer shift is against NpAl₂, from the density at the nucleus by a straight line that is fitted to the measured shifts of 6 sites. So few sites, of which only one is in a metal, make the known error itself unsure. The one of Np(VI) was missed by 16 mm/s when it was left out of the fit. We haven't compared this nucleus's calculated couplings with measured ones.", "Spin–orbit coupling is left out, which can move the gradients at and beside Tl and Np. In our tests it moved some heavy elements' by next to nothing, and Bi's in Bi₂Se₃ by over half.", "The gradients are those of the magnetic state, whose order, uneven filling of the orbitals or slight distortion can give a site a gradient or an asymmetry that the structure's symmetry forbids.", "The remaining notes are on the crystal's structure and ground state.", "The ground state's moments on neptunium are the spins alone, without the orbital moments that spin–orbit coupling brings. The real moments on neptunium, and their order, may be quite different, or they may vanish.", "With spin–orbit coupling a gap in r²SCAN+U is usually too narrow, so it needn't be nearer the real one than the gap without.", "r²SCAN+U can choose the wrong magnetic order, or give one to a crystal that really has none."], "caution": "The crystal's structure or ground state is in some doubt; see the notes after the results.", "structure": {"cell": {"a": 6.423, "b": 8.404, "c": 7.516, "beta": 90.63}, "sites": [["Tl", "2i", 0, 0.2431, 0], ["Y", "1g", 0.5, 0, 0.5], ["Np", "1h", 0.5, 0.5, 0.5], ["Cl", "2m", 0.2877, 0, 0.2061], ["Cl", "2n", 0.2704, 0.5, 0.1958], ["Cl", "4o", 0.2673, 0.2415, 0.6253]], "relaxed_in": "r²SCAN+U (U = 1 eV on Np)", "starting_structure": "a calculated one from the Alexandria database"}, "values": {"sites": {"Np": {"isomer_shift_mm_per_s": 31, "quadrupole_coupling_mm_per_s": null}}}, "ground_state": {"method": "r²SCAN+U", "program": "dft", "energy_above_hull_meV_per_atom": 83, "magnetic_order": "ferromagnetic", "kind_of_order_is_decided_in_this_method": false}, "notes_on_the_results": {"notes": ["At Np the calculation gives a quadrupole coupling eQVzz of +58.48 mm/s, from Vzz = +29.9 at 89° to its shortest bond (to Cl) and η = 0.42, with Vzz in 10²¹ V/m².", "No quadrupole coupling is given as a value, since the f shell may be partly filled, and this calculation can't be relied on for which of its orbitals are filled.", "No hyperfine field is given, since at Np it usually comes mostly from the 5f electrons' orbital moment, which needs spin–orbit coupling.", "The remaining notes are on the crystal's structure and ground state.", "The magnetic order is undecided, since the lowest states are too close to rank with confidence.", "The electrons with a U may settle in several states, and this is the lowest that a search found in this cell."]}, "run_times": {"this_property": ["r²SCAN single point (12 atoms, 24 k-points, spin-polarised): 50 s on 4 vCPUs (Intel Xeon).", "r²SCAN single point (12 atoms, 108 k-points, spin-polarised): 32 s on 16 vCPUs (Intel Xeon).", "r²SCAN single point with electric field gradients (12 atoms, 108 k-points, spin-polarised, 800 eV cutoff): 1.9 min on 16 vCPUs (Intel Xeon).", "Together these used 42 vCPU-minutes."]}}